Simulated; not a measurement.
{"formula": "Sr2Sn", "space_group": "Pnma", "property": "pair of antisites", "of": {"defect": "Sn and Sr on each other's sites", "charge": 0}, "method": {"name": "r²SCAN supercell, relaxed in a fixed cell", "program": "dft", "known_error": "It wasn't checked against measurement; in our tests larger cells changed it by up to 0.52 eV, and may change it by more where the two atoms aren't neighbours or leave their sites."}, "notes": ["Two nearby atoms of unlike elements, from among Sn and Sr, were exchanged in a supercell of 72 atoms that repeats every 13.2 Å, and all atoms were relaxed in the fixed cell.", "Only the neutral defect was calculated, though in a crystal with a gap a charged one may cost less.", "An element's sites are numbered in the order in which the structure lists them.", "The values leave out spin–orbit coupling."], "caution": "The crystal's structure or ground state is in some doubt; see the notes after the results.", "structure": {"cell": {"a": 8.462, "b": 5.377, "c": 10.102}, "sites": [["Sr", "4c", 0.0205, 0.25, 0.1793], ["Sr", "4c", 0.1544, 0.25, 0.5745], ["Sn", "4c", 0.2518, 0.25, 0.8941]], "relaxed_in": "r²SCAN", "starting_structure": "a measured one from the Crystallography Open Database"}, "values": {"energy_to_exchange_two_nearby_atoms_eV": 4.18}, "ground_state": {"method": "r²SCAN", "program": "dft", "energy_above_hull_meV_per_atom": 0, "magnetic_order": "none"}, "notes_on_the_results": {"notes": ["The cheapest pair that stays exchanged is Sn–Sr2 (3.33 Å), whose exchange takes 4.18 eV.", "The mean distance to the atoms that were nearest to each site goes from 3.45 to 3.91 Å with Sr on Sn's site (6 Sr and 1 Sn, which end at 3.19 to 4.48 Å) and from 3.36 to 3.23 Å with Sn on Sr2's site (1 Sr and 3 Sn). Those atoms are each site's nearest before the swap, and needn't be so afterwards. The distances that shorten by 0.4 Å or more, to under 3.6 Å, are 1 Sn–Sr from 4.15 to 3.34 Å, 3 Sn–Sr from 4.03 to 3.37 Å and 2 Sn–Sr from 3.96 to 3.53 Å. In all, 1 Sn and 1 Sr move by 1.1 to 1.3 Å.", "It has a moment of 2.00 μB. The crystal's gap in r²SCAN is 0.52 eV, and the swap leaves 3.0 electrons in it, about 0.2 eV above the valence band.", "A learned potential (PET-OMat) gave DFT its first guesses, and found no other low minimum by pushing the atoms around this pair, leaving aside any in which it goes back. Also relaxed: Sn–Sr2 (3.42 Å), 0.19 eV higher; Sn–Sr2 (3.34 Å), 0.23 eV higher; Sn–Sr1 (3.96 Å), 0.76 eV higher. Sn–Sr1 (3.48 Å) and Sn–Sr1 (3.62 Å) don't count, since on relaxing one of the two atoms goes back to its own site. But the exchange of Sn–Sr1 (3.48 Å) then leaves another defect, with an atom of Sn 3.0 Å from the nearest Sn site. That takes only about 3.3 eV, on the relaxation's k-points and with no further check, so the crystal may disorder more easily than its swap suggests.", "The remaining notes are on the crystal's structure and ground state.", "Learned potentials relaxed some other structures of this formula and put them higher, and DFT didn't calculate them, so one may still be lower.", "At its size, the gap in r²SCAN is typically 20 to 40% too narrow, by our tests, and can be under half the real one."]}, "run_times": {"this_property": ["The learned potential PET-OMat, relaxations of a supercell with an antisite pair (72 atoms, 6 defect positions): 52 s on 16 vCPUs (Intel Xeon).", "r²SCAN relaxation in a fixed cell, 3 runs (72 atoms, 4 k-points): from 2.8 min (8 steps) to 12 min (18 steps) on 4 vCPUs (Intel Xeon), summing to 19 min.", "r²SCAN relaxation in a fixed cell, 12 runs (72 atoms, 4 k-points): from 48 s (5 steps) to 5.4 min (spin-polarised, 8 steps) on 16 vCPUs, summing to 29 min.", "r²SCAN single point, 14 runs: from 5 s (12 atoms, 24 k-points) to 20 min (72 atoms, 4 k-points, spin-polarised) on 4 vCPUs, summing to 1.9 h.", "r²SCAN single point, 6 runs (72 atoms, spin-polarised): from 86 s (4 k-points) to 2.9 min (16 k-points) on 16 vCPUs (AMD EPYC), summing to 11 min.", "r²SCAN single point, 3 runs (72 atoms, 4 k-points, spin-polarised): 5 to 7 s each on one H100 GPU, summing to 17 s.", "Together these used 20 vCPU-hours and 17 s of an H100.", "Its runs, timed or not, include those on the perfect crystal."]}}